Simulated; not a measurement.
{"formula": "ZrNb3O6", "space_group": "R-3", "property": "large polarons", "method": {"name": "r²SCAN, by Fröhlich's model and Feynman's solution of it, from the band masses, the Born charges and the vibrations at Γ", "program": "dft", "known_error": "In our tests on six simple semiconductors and halides, the electrons' coupling lay within 20% of the value that follows from measurements in five (listed by Devreese, arXiv:cond-mat/0004497) and was half of it in CuCl (whose measured phonon we took from memory), and holes, edges of d or f bands and compounds of Pb, Bi or Po weren't tested."}, "notes": ["Masses are in electron masses, at the polar phonons' energy from each band edge, and α is the Fröhlich coupling. The model leaves out short-range forces, which can trap a carrier whatever its α.", "Here k is in the reciprocal vectors of the cell that is given.", "The remaining notes are on the crystal's structure and ground state.", "The gap in r²SCAN is typically 20 to 30% too narrow, by our tests."], "caution": "Some of these results are doubtful; see the notes after them.", "values": {"electron_frohlich_coupling": 2.68, "electron_polaron_binding_meV": 201, "electron_polaron_mass_m_e": null, "hole_frohlich_coupling": 1.98, "hole_polaron_binding_meV": 147, "hole_polaron_mass_m_e": 4.0, "mean_longitudinal_polar_phonon_meV": 72}, "structure": {"cell": {"a": 8.179, "c": 14.559}, "sites": [["Zr", "6c", 0, 0, 0.2232], ["Nb", "18f", 0.0217, 0.2094, 0.4224], ["O", "18f", 0.0219, 0.2042, 0.6722], ["O", "18f", 0.0799, 0.503, 0.8302]], "relaxed_in": "r²SCAN", "starting_structure": "a guess, made by putting other elements into another crystal's structure, and relaxing or resizing it with learned potentials"}, "ground_state": {"method": "r²SCAN", "program": "dft", "energy_above_hull_meV_per_atom": 0, "magnetic_order": "none"}, "notes_on_the_results": {"notes": ["ε∞ is 6.37 and ε₀ is 14.1, and 1/ε∞ − 1/ε₀, as a mean over directions, is 0.0859. The longitudinal polar modes that screen most lie between 35 and 96 meV.", "Electrons, at the zone-boundary point k = (0, 0.5, 1): the conductivity mass is 4.5, and α uses ⟨√m⟩² = 5.0. Summed over the polar modes, α is 2.68, and with a mean phonon of 72 meV the length √(ħ/2mω) is 3.2 Å. The polaron is bound by 201 meV, and its mass is 10. With the band's anisotropy, the coupling adds to the polaron's mass, to first order, as α = 3.97 would in a round band. By direction and band, the masses run from about 1.3 to 25 or more, so one mass stands for them only roughly. So heavy a carrier, with so short a length, may really be a small polaron, which this model doesn't describe. The band is no ellipsoid, and by a rough estimate its warping could change the polaron's mass by over a fifth. So the polaron's mass counts as no value.", "Holes, at Γ: the conductivity mass is 2.6, and α uses ⟨√m⟩² = 2.7. Summed over the polar modes, α is 1.98, and with a mean phonon of 72 meV the length √(ħ/2mω) is 4.4 Å. The polaron is bound by 147 meV, and its mass is 4.0. So heavy a carrier, with so short a length, may really be a small polaron, which this model doesn't describe.", "Each band within 0.12 eV of an edge is calculated out to 0.4 Å⁻¹ from it, and interpolated smoothly between the calculated directions. The conductivity mass is from the carriers' mean squared speed in those bands, by Boltzmann's weights. Their kT is set to two fifths of the phonons' energy, so that a parabolic band's current would be carried at that energy.", "For the coupling and the range of masses, a band is taken as a parabola in each direction, which understates α and the polaron's mass where it flattens further out. Where it doesn't reach the phonons' energy, the parabola is fitted where it comes nearest to that, and is rough. In the coupling, a split-off band counts by its Boltzmann factor at 300 K, or is left out if it's over 0.04 eV away and flat in some direction. A polaron's mass is the conductivity mass times the factor that Feynman's whole solution gives for the ellipsoid that best fits its band.", "With so narrow a calculated gap, ε∞ and a light band's mass can be far off, and the polarons' values with them."]}, "run_times": {"this_property": ["r²SCAN DFPT Γ-point phonons, permittivity and Born charges with their ground state (20 atoms, 80 k-points, further k-points of its own for the field's response): 71 s on 16 vCPUs (AMD EPYC).", "r²SCAN single point with band energies, 2 runs (20 atoms, 50 k-points): 14 s (bands at 77 k-points) and 20 s (bands at 189 k-points) on 16 vCPUs (AMD EPYC).", "r²SCAN single point with band energies (20 atoms, 50 k-points, bands at 190 k-points): 1.8 min on 4 vCPUs (Intel Xeon).", "Together these used 35 vCPU-minutes."]}}